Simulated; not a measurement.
{"formula": "Li2TaNbRu2Ge2", "space_group": "P-4m2", "property": "refractive index and optical absorption", "method": {"name": "r²SCAN by independent particles, moved to HSE06's gap, without excitons, local fields, phonons or spin–orbit coupling", "program": "dft", "known_error": "In our tests on 54 crystals with direct gaps over 1.2 eV, it missed the refractive index measured below the gap by 3% on average, while Abbe numbers were about a quarter too high, and absorption near the edge was often only half the measured."}, "notes": ["The onsets share the error of HSE06's gap. In our tests on 13 compounds of Ru, Rh or Os without moments, to which it gave under 2.3 eV, HSE06's gap was always wider than the measured one, by 0.35 eV on average.", "Coordinates of k are in the reciprocal axes of the conventional cell.", "The remaining notes are on the crystal's structure and ground state.", "In an intermetallic compound, boride, carbide or silicide of a transition metal, the gap in r²SCAN can be too wide as well as too narrow."], "caution": "Some of these results are doubtful; see the notes after them.", "structure": {"cell": {"a": 4.3, "c": 6.081}, "sites": [["Li", "2g", 0, 0.5, 0.251], ["Ta", "1a", 0, 0, 0], ["Nb", "1c", 0.5, 0.5, 0.5], ["Ru", "2g", 0, 0.5, 0.7508], ["Ge", "1b", 0.5, 0.5, 0], ["Ge", "1d", 0, 0, 0.5]], "relaxed_in": "r²SCAN", "starting_structure": "a calculated one from the Open Quantum Materials Database"}, "values": {"refractive_index_at_long_wavelengths": 4.39, "electronic_permittivity": 19.3, "refractive_index_at_589_nm": 6.47, "refractive_index_at_589_nm_by_polarisation": {"across c": 6.47, "along c": 6.46}, "birefringence_at_long_wavelengths": 0.002, "birefringence_at_589_nm": 0.01, "abbe_number": null, "onset_of_direct_absorption_at_1_per_μm_eV": 2.05, "onset_above_band_gap_eV": 1.02, "onset_of_direct_absorption_at_10_per_μm_eV": 2.08, "direct_absorption_at_589_nm_per_μm": 13, "efficiency_of_an_ideal_solar_cell_0.5_μm_thick_by_direct_absorption_percent": 8.8}, "ground_state": {"method": "r²SCAN", "program": "dft", "energy_above_hull_meV_per_atom": 0, "magnetic_order": "none"}, "notes_on_the_results": {"notes": ["Every transition is moved up by 0.36 eV, which makes the least direct gap 2.05 eV, as in HSE06. The band gap in HSE06 is 1.03 eV, and without phonons nothing is absorbed between the two.", "The transition across r²SCAN's least direct gap, at a point near k = (0.48, 0.44, 0.5), is allowed: its Kane energy 2|p|²/m is 1.13 eV, as a mean over polarisations (0.46 across c and 2.5 along c). Several states lie at each end, and the Kane energy is summed over those at one end.", "Up to 9 eV, the mean ε₂, smoothed by 0.1 eV, has peaks of 31 at 2.7 eV and 23 at 4.7 eV.", "Light of 589 nm lies above the direct gap, so the index there is the real part of a complex one, which we haven't tested and which can change fast with the wavelength. The mean index rises by 0.1646 from 656 to 486 nm, for an Abbe number of 33.2, which doesn't count, since the crystal absorbs at or near those wavelengths.", "Sunlight (AM1.5G) offers 46.6 mA/cm² above the band gap of 1.03 eV, of which a film 500 nm thick on a mirror, with no reflection at its front, absorbs 13.5 by direct transitions. With only the radiative loss of a perfect absorber with that gap, a film's efficiency would be 8.8%. With so indirect a gap a real film also absorbs with a phonon's help, as silicon does, and could be far more efficient.", "Spin–orbit coupling, which is left out, narrows the least direct gap by 0.11 eV, and may move the onsets by as much."]}, "run_times": {"this_property": ["HSE06 single point with band energies (8 atoms, 245 k-points, bands at 9 k-points): 62 s on 16 vCPUs (Intel Xeon).", "r²SCAN single point with independent-particle optics (8 atoms, 256 k-points, 91 bands, k·p interpolation between the k-points): 55 s on 4 vCPUs (Intel Xeon).", "r²SCAN single point with independent-particle optics (8 atoms, 256 k-points, 1 k-point for the optics, 33 empty bands): 23 s on 4 vCPUs (Intel Xeon).", "Together these used 22 vCPU-minutes."]}}